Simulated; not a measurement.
{"formula": "Ga2TeSe2", "space_group": "I4_1md", "property": "Raman spectrum", "method": {"name": "harmonic modes at Γ, from force constants by displacements in r²SCAN+rVV10, and Born charges and Raman tensors by perturbation theory in r²SCAN, with Placzek's formula for a powder's areas at 532 nm and 300 K, off resonance", "program": "The DFT code, with our own scripts for the modes, their symmetries and their areas", "known_error": "In our tests on 40 insulators, half of 110 measured Raman lines were met within 1.4%, and nine in ten within 7%; the line of largest area was the one that is measured strongest in 8 of 10 crystals (whose spectra we took from memory), and no efficiency was set against a measured one."}, "notes": ["Strongest means of largest area. Widths aren't calculated, and a narrow line may stand taller.", "Only a few kinds of bond are examined in naming a mode's motion, so it may also stretch others.", "The values leave out spin–orbit coupling.", "The remaining notes are on the crystal's structure and ground state.", "The gap in r²SCAN+rVV10 is typically 20 to 30% too narrow, by our tests.", "With spin–orbit coupling a gap in r²SCAN+rVV10 is usually too narrow, so it needn't be nearer the real one than the gap without."], "caution": "Some of these results are doubtful; see the notes after them.", "values": {"lines_allowed_by_symmetry": 18, "strongest_line_cm-1": 164, "strongest_line_percent_of_area": 63, "strongest_line_efficiency_1e-9_per_cm_per_sr": 3700, "total_efficiency_1e-9_per_cm_per_sr": 5900, "lines": [{"frequency_cm-1": 47, "symmetry": "E", "area_percent_of_strongest": null, "kinetic_energy_and_motion": "Te 85%"}, {"frequency_cm-1": 53, "symmetry": "B2", "area_percent_of_strongest": 9, "kinetic_energy_and_motion": "Se 53%, Ga 47%"}, {"frequency_cm-1": 62, "symmetry": "E", "area_percent_of_strongest": 6, "kinetic_energy_and_motion": "Ga 45%, Te 28%, Se 27%"}, {"frequency_cm-1": 70, "symmetry": "B1", "area_percent_of_strongest": 9, "kinetic_energy_and_motion": "Te 67%, Ga 22%"}, {"frequency_cm-1": 82, "symmetry": "E", "area_percent_of_strongest": 2, "kinetic_energy_and_motion": "Se 63%, Ga 33%"}, {"frequency_cm-1": 111, "symmetry": "A1", "area_percent_of_strongest": 12, "kinetic_energy_and_motion": "Te 41%, Ga 34%, Se 25%"}, {"frequency_cm-1": 152, "symmetry": "B1", "area_percent_of_strongest": "<1", "kinetic_energy_and_motion": "Se 67%, Ga 23%"}, {"frequency_cm-1": 164, "symmetry": "A1", "area_percent_of_strongest": 100, "kinetic_energy_and_motion": "Se 61%, Te 24%, Ga 15%"}, {"frequency_cm-1": 168, "symmetry": "E", "area_percent_of_strongest": 12, "kinetic_energy_and_motion": "Se 56%, Te 38%"}, {"frequency_cm-1": 187, "symmetry": "B2", "area_percent_of_strongest": 3, "kinetic_energy_and_motion": "Ga 53%, Se 47%; stretches Ga–Se"}, {"frequency_cm-1": 192, "symmetry": "B1", "area_percent_of_strongest": "<1", "kinetic_energy_and_motion": "Se 56%, Ga 27%, Te 17%"}, {"frequency_cm-1": 201, "symmetry": "E", "area_percent_of_strongest": 1, "kinetic_energy_and_motion": "Ga 59%, Se 34%; stretches Ga–Se"}, {"frequency_cm-1": 226, "symmetry": "A1", "area_percent_of_strongest": 2, "kinetic_energy_and_motion": "Se 57%, Ga 43%; stretches Ga–Se"}, {"frequency_cm-1": 235, "symmetry": "E", "area_percent_of_strongest": 2, "kinetic_energy_and_motion": "Ga 50%, Se 47%; stretches Ga–Se"}, {"frequency_cm-1": 249, "symmetry": "B1", "area_percent_of_strongest": "<1", "kinetic_energy_and_motion": "Ga 74%, Se 26%; stretches Ga–Se"}, {"frequency_cm-1": 259, "symmetry": "E", "area_percent_of_strongest": "<1", "kinetic_energy_and_motion": "Ga 67%, Se 27%; stretches Ga–Se"}, {"frequency_cm-1": 271, "symmetry": "B1", "area_percent_of_strongest": "<1", "kinetic_energy_and_motion": "Ga 54%, Se 40%; stretches Ga–Se"}, {"frequency_cm-1": 288, "symmetry": "A1", "area_percent_of_strongest": "<1", "kinetic_energy_and_motion": "Ga 74%, Se 21%; stretches Ga–Se and Ga–Te"}], "optical_modes_by_where_symmetry_allows_them": {"Raman": "5B1 + 2B2", "Raman and infrared": "4A1 + 7E", "neither Raman nor infrared": "2A2"}, "mean_electronic_permittivity": 6.44}, "structure": {"cell": {"a": 7.279, "c": 10.672}, "sites": [["Ga", "8b", 0, 0.2252, 0], ["Te", "4a", 0, 0, 0.5994], ["Se", "8b", 0, 0.2497, 0.2256]], "relaxed_in": "r²SCAN+rVV10", "starting_structure": "a calculated one from the Materials Project"}, "ground_state": {"method": "r²SCAN+rVV10", "program": "dft", "energy_above_hull_meV_per_atom": 0, "magnetic_order": "none"}, "notes_on_the_results": {"notes": ["Its lines under 50 cm⁻¹ aren't counted among the strongest, in the shares or in the efficiencies. They lie close to the laser's own line, and their areas go nearly as the inverse square of an unsure frequency. As calculated, and in percent of the strongest line above 50 cm⁻¹, the area is 2 at 47 cm⁻¹.", "In the vibration at 164 cm⁻¹, with the largest move of an atom taken as 0.1 Å, the first-order changes of length include +0.02 to +0.06 Å for Ga–Se (2.41 to 2.46 Å long, and changing most at 2.41) and +0.08 Å for Ga–Te (2.57 Å long).", "With a least direct gap of only 2.15 eV in r²SCAN+rVV10, the Raman strengths are rough, and in our test a gap of 1.2 eV gave ZnO the wrong strongest line. They grow fast as a gap narrows, so any error in the gap shows in them, and a laser of 2.33 eV that is near the real gap, or above it, gives other strengths, by resonance.", "Polar modes are given at their transverse frequencies, with only the Raman area that is scattered within about 15 cm⁻¹ of those. Their longitudinal and oblique waves scatter at other frequencies, up to 295 cm⁻¹, and are left out of the lines, the total and the shares.", "A separate calculation of its harmonic spectrum, by frozen waves, found no imaginary mode at its own wavevectors."]}, "run_times": {"this_property": ["r²SCAN+rVV10 finite-difference Γ-point phonons with their ground state (10 atoms, 75 k-points): 64 s on 16 vCPUs (AMD EPYC).", "r²SCAN DFPT permittivity and Born charges with their ground state (10 atoms, 75 k-points, further k-points of its own for the field's response): 41 s on 4 vCPUs (AMD EPYC 9R45).", "r²SCAN DFPT Raman tensors and χ⁽²⁾ with their ground state (10 atoms, 4×4×4 k-mesh, further k-points of its own for the field's response): 1.7 min on 16 vCPUs (AMD EPYC).", "Together these used 47 vCPU-minutes."]}}